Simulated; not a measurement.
{"material": "amorphous SiO₂/largely crystalline HfO₂ with an oxide layer of 75% W and 25% Y", "family": "dipole layers between amorphous silica and largely crystalline hafnia", "design": {"dopant": "Y", "codopant": "W", "share": 75}, "added_cations_1e14_per_cm2": {"W": 5.44, "Y": 1.81}, "method": "Learned potentials made this structure. NEP89 quenched the two films, and PET-MAD relaxed them, and then, with every mass set to 25 u, melted the middle of the stack at 5000 K, held it at 3200 K for 4.5 ps, cooled it to 1400 K in 9 ps and then to 100 K, and relaxed it. r²SCAN at 500 eV (PAW, Γ point, dipole correction) then relaxed it for up to 12 steps, towards 0.12 eV/Å. Atoms tagged 0 stayed where the potentials put them, and those tagged 2 moved as one body. The undoped stacks' and crystalline oxides' values were calculated beforehand in the DFT code, with the same PAW files. A threshold shift is the vacuum step of a blank, which is the same stack with a layer of HfO₂, less this stack's.", "check_against_measurements": "This method missed its check: for six elements, differences between mean shifts were 0.32 V off, where 0.25 was allowed and predicting no change gives 0.44. That supports a large change's direction, and not its size. The other quantities are unchecked. No measured shift was compared for W. Measured with Y alone, in other stacks: −0.14 V for 0.1 nm of its oxide, and −0.22 V for 0.7 nm (Zheng et al., IEEE Transactions on Electron Devices, 2022).", "limits": "There is no silicon channel, gate metal or fixed charge, and the layer was put at the interface by hand. The potentials have no explicit long-range electrostatics. PET-MAD's energies favour large dipoles more than r²SCAN's do, so it probably exaggerates differences between layers. The slab's free faces can set its gap. The melt's height is fixed by an assumed volume for each oxide, which the added thickness mostly repeats.", "note": "This is one small glass. Its step scatters from glass to glass by 0.6 to 1.2 V, depending on the layer, so only the mean of many is a prediction. A state's shares are as the DFT code divides it among the atoms, and another division would give other shares.", "zero_of_the_shifts": "The blank only adds HfO₂ to HfO₂, which should shift nothing, yet its vacuum step lies 0.26 ± 0.05 V from that of the stack with no layer, for an unknown cause. So the zero of these shifts is unsure by about that much, and those from the blank were mostly more negative than the measured ones. This layer's mean shift is negative from the blank and positive from the stack with no layer, so the calculation doesn't show which way it moves a threshold.", "threshold_shift_of_all_cells_V": {"mean": -0.235, "standard_error": 0.076, "cells": 127, "mean_from_the_stack_with_no_layer": 0.027}, "r2SCAN": {"vacuum_step_hafnia_less_silica_eV": -0.853, "slab_gap_eV": 2.522, "highest_filled_state_shares": {"O": 0.93, "Si": 0.0, "Hf": 0.06, "W": 0.0, "Y": 0.0}, "lowest_empty_state_shares": {"O": 0.39, "Si": 0.0, "Hf": 0.04, "W": 0.57, "Y": 0.0}, "threshold_shift_V": -0.146, "largest_force_left_eV_per_angstrom": 0.708, "dopants": {"W": {"effective_coordination_number": 4.72, "oxygen_bond_angstrom": 1.846, "share_of_its_oxygens_on_Si": 0.04, "share_of_its_oxygens_on_Hf": 0.65}, "Y": {"effective_coordination_number": 4.8, "oxygen_bond_angstrom": 2.197, "share_of_its_oxygens_on_Si": 0.56, "share_of_its_oxygens_on_Hf": 0.22}}, "Si_O_Si_bridges": 44, "oxygens_on_one_Si": 8, "O_O_bonds": 0}, "structure_from_the_learned_potentials": {"cell_angstrom": [10.5, 10.5, 31.0], "elements": "O O Si Si Si Si O Si O O O Si O O O O O O O O Si Si Si Si O O O O O O O Si O O O O O O Si O Si O O O Si Si Si Si O O Si Si Si O O O Si O O O O O O Si Si Si O O O O O O Hf O O O Hf O Hf O O Hf Hf O Hf O O O O Hf O Hf Hf O O O O O O O O O O O O O O O O Hf O O Hf Hf O Hf O O O O Hf Hf Hf O Hf Hf Hf Hf O O O O O O Hf O O O O Hf Hf O O Hf W O O W O W O O O O O O W O O O O O O O Y Y O O O W O W O", "tags": "01000011111001110101001001000010001001101101101111101111101100010011000011211122222122212221112211222121211111121222211212121221121122211211212111111111111111111111111111111", "positions_angstrom": [[1.488, 1.186, 7.239], [4.33, 1.459, 10.412], [5.208, 3.607, 6.583], [2.001, 6.512, 8.804], [0.108, 1.765, 7.934], [2.524, 10.424, 7.013], [9.437, 2.996, 11.517], [5.877, 1.58, 14.703], [3.731, 3.202, 12.168], [3.211, 0.54, 12.524], [5.492, 1.577, 13.091], [10.142, 4.735, 8.234], [2.964, 9.984, 8.532], [8.676, 0.694, 10.525], [4.003, 9.466, 10.583], [6.305, 4.515, 17.928], [0.076, 7.246, 5.44], [0.954, 0.757, 19.623], [6.92, 10.474, 6.452], [3.513, 8.432, 13.007], [5.449, 0.636, 6.786], [6.545, 5.991, 6.725], [4.194, 4.683, 11.824], [3.738, 6.014, 6.448], [5.057, 3.62, 8.2], [6.723, 4.175, 10.381], [7.717, 6.801, 5.969], [5.443, 2.107, 6.106], [2.614, 6.814, 5.616], [1.752, 9.341, 6.082], [2.053, 6.954, 10.373], [5.653, 4.68, 9.263], [9.348, 0.839, 7.424], [1.266, 7.563, 7.808], [8.705, 8.442, 10.957], [9.539, 5.99, 7.413], [3.376, 6.123, 8.033], [1.437, 9.358, 11.672], [9.598, 4.54, 11.159], [9.103, 8.836, 6.555], [3.05, 9.539, 11.895], [0.293, 1.752, 9.548], [10.342, 3.314, 7.453], [7.231, 0.766, 14.892], [6.918, 5.308, 11.53], [9.23, 7.217, 6.369], [4.243, 1.666, 12.045], [7.209, 8.147, 11.586], [4.39, 5.024, 10.248], [9.246, 4.632, 9.576], [9.946, 1.602, 10.941], [4.172, 0.146, 9.411], [1.645, 6.258, 11.818], [8.432, 5.272, 12.058], [0.554, 5.094, 11.538], [1.098, 7.054, 13.1], [0.457, 10.058, 12.831], [7.96, 9.428, 8.649], [0.253, 1.024, 12.186], [6.607, 9.541, 10.934], [6.523, 4.466, 6.157], [3.907, 4.44, 6.02], [3.986, 0.092, 6.266], [8.062, 9.766, 10.203], [1.427, 7.761, 6.191], [8.323, 10.082, 7.222], [5.643, 5.114, 12.571], [3.085, 5.69, 12.391], [5.176, 6.732, 6.258], [1.083, 5.178, 8.844], [6.45, 5.825, 8.376], [5.37, 0.556, 8.405], [7.381, 1.428, 21.498], [5.874, 2.889, 21.555], [7.518, 4.135, 23.738], [4.502, 6.22, 17.262], [5.605, 9.31, 19.918], [4.226, 5.52, 19.809], [7.518, 7.916, 25.117], [0.523, 6.669, 23.535], [4.018, 4.14, 23.747], [5.769, 5.251, 24.021], [4.016, 7.919, 25.123], [0.711, 7.684, 16.186], [5.768, 0.007, 24.03], [0.518, 4.14, 23.747], [9.268, 1.37, 25.51], [0.643, 5.246, 19.566], [2.267, 1.375, 25.517], [4.018, 2.671, 25.141], [5.768, 1.372, 25.507], [2.32, 9.51, 20.031], [7.779, 6.748, 21.466], [4.594, 2.736, 19.401], [2.268, 9.067, 25.554], [2.268, 3.819, 25.56], [6.458, 8.162, 21.158], [0.902, 9.35, 18.329], [9.264, 3.815, 25.559], [0.521, 9.394, 23.737], [4.011, 1.422, 23.554], [2.362, 2.672, 21.443], [2.267, 6.624, 25.501], [6.15, 3.191, 15.133], [7.517, 1.417, 23.552], [6.206, 0.685, 17.858], [6.803, 5.808, 15.931], [5.725, 5.568, 21.876], [3.87, 9.002, 18.171], [4.12, 1.798, 21.248], [9.282, 0.758, 21.901], [4.006, 6.67, 23.537], [0.41, 6.453, 21.376], [0.52, 7.917, 25.122], [5.77, 9.063, 25.549], [2.268, 0.013, 24.035], [7.518, 9.39, 23.731], [8.706, 9.8, 17.957], [1.066, 2.895, 17.895], [4.016, 9.394, 23.737], [1.845, 8.16, 14.544], [0.518, 2.67, 25.142], [4.267, 1.585, 17.69], [9.269, 6.62, 25.489], [0.692, 1.606, 21.482], [9.268, 5.251, 24.021], [2.268, 5.257, 24.026], [5.764, 4.359, 19.999], [5.703, 0.281, 21.782], [5.771, 3.817, 25.56], [7.507, 10.376, 20.069], [3.976, 0.39, 19.704], [5.766, 6.623, 25.488], [0.52, 1.422, 23.555], [7.518, 2.668, 25.138], [2.122, 0.045, 21.8], [1.691, 7.748, 20.547], [9.267, 9.06, 25.547], [7.406, 5.705, 19.765], [3.886, 6.58, 21.39], [9.27, 0.007, 24.03], [3.49, 7.892, 15.6], [7.516, 6.663, 23.533], [7.651, 6.121, 17.777], [0.688, 0.772, 17.722], [2.395, 0.895, 17.216], [7.578, 2.323, 19.614], [5.382, 4.53, 16.128], [9.558, 7.143, 18.516], [7.859, 0.832, 18.532], [5.902, 8.435, 15.66], [9.27, 5.3, 21.952], [1.412, 9.989, 14.166], [3.999, 8.523, 20.798], [6.299, 7.95, 18.299], [10.026, 2.972, 20.371], [10.367, 3.842, 18.843], [6.605, 6.792, 10.95], [9.44, 1.759, 17.946], [9.428, 7.785, 21.26], [2.251, 5.574, 21.965], [8.572, 7.88, 16.288], [6.918, 8.061, 13.162], [9.581, 9.422, 13.33], [7.948, 9.322, 14.681], [5.024, 7.168, 13.954], [4.342, 5.301, 14.904], [4.154, 3.43, 16.924], [4.734, 1.131, 15.755], [9.992, 8.364, 17.342], [9.104, 4.609, 17.799], [4.794, 7.928, 17.047], [10.439, 10.392, 16.357]]}, "structure_after_r2SCAN": {"cell_angstrom": [10.5, 10.5, 31.0], "elements": "O O Si Si Si Si O Si O O O Si O O O O O O O O Si Si Si Si O O O O O O O Si O O O O O O Si O Si O O O Si Si Si Si O O Si Si Si O O O Si O O O O O O Si Si Si O O O O O O Hf O O O Hf O Hf O O Hf Hf O Hf O O O O Hf O Hf Hf O O O O O O O O O O O O O O O O Hf O O Hf Hf O Hf O O O O Hf Hf Hf O Hf Hf Hf Hf O O O O O O Hf O O O O Hf Hf O O Hf W O O W O W O O O O O O W O O O O O O O Y Y O O O W O W O", "tags": "01000011111001110101001001000010001001101101101111101111101100010011000011211122222122212221112211222121211111121222211212121221121122211211212111111111111111111111111111111", "positions_angstrom": [[1.488, 1.186, 7.239], [4.277, 1.449, 10.407], [5.208, 3.607, 6.583], [2.001, 6.512, 8.804], [0.108, 1.765, 7.934], [2.524, 10.424, 7.013], [9.515, 2.892, 11.506], [6.05, 1.65, 14.604], [3.703, 3.14, 12.174], [3.507, 0.395, 12.604], [5.643, 1.708, 12.995], [10.142, 4.735, 8.234], [2.964, 9.984, 8.532], [8.999, 0.473, 10.569], [4.192, 9.421, 10.526], [6.463, 4.107, 17.967], [0.076, 7.246, 5.44], [1.375, 0.572, 19.656], [6.92, 10.474, 6.452], [3.737, 8.29, 12.957], [5.449, 0.636, 6.786], [6.545, 5.991, 6.725], [4.173, 4.624, 11.832], [3.738, 6.014, 6.448], [5.057, 3.62, 8.2], [6.717, 4.103, 10.348], [7.717, 6.801, 5.969], [5.443, 2.107, 6.106], [2.614, 6.814, 5.616], [1.752, 9.341, 6.082], [2.065, 6.928, 10.376], [5.653, 4.68, 9.263], [9.348, 0.839, 7.424], [1.266, 7.563, 7.808], [8.822, 8.179, 10.798], [9.539, 5.99, 7.413], [3.376, 6.123, 8.033], [1.69, 9.337, 11.626], [9.601, 4.452, 11.163], [9.103, 8.836, 6.555], [3.3, 9.44, 11.887], [0.384, 1.785, 9.522], [10.342, 3.314, 7.453], [7.422, 0.878, 14.726], [6.907, 5.192, 11.535], [9.23, 7.217, 6.369], [4.325, 1.648, 12.045], [7.37, 7.986, 11.57], [4.396, 4.999, 10.263], [9.25, 4.589, 9.581], [10.151, 1.536, 10.954], [4.172, 0.146, 9.411], [1.641, 6.228, 11.814], [8.411, 5.123, 12.078], [0.519, 5.091, 11.547], [1.156, 7.078, 13.086], [0.711, 10.056, 12.759], [7.96, 9.428, 8.649], [0.621, 1.057, 12.125], [6.848, 9.475, 11.074], [6.523, 4.466, 6.157], [3.907, 4.44, 6.02], [3.986, 0.092, 6.266], [8.247, 9.624, 10.213], [1.427, 7.761, 6.191], [8.323, 10.082, 7.222], [5.636, 5.014, 12.57], [3.04, 5.595, 12.39], [5.176, 6.732, 6.258], [1.083, 5.178, 8.844], [6.45, 5.825, 8.376], [5.37, 0.556, 8.405], [7.646, 1.034, 21.584], [6.06, 2.382, 21.639], [7.813, 3.754, 23.834], [4.665, 6.07, 17.344], [5.794, 8.909, 20.257], [4.546, 5.085, 19.929], [7.814, 7.535, 25.213], [0.819, 6.289, 23.632], [4.314, 3.76, 23.844], [6.064, 4.871, 24.118], [4.312, 7.538, 25.219], [1.082, 7.582, 16.24], [6.064, -0.373, 24.126], [0.814, 3.759, 23.844], [9.563, 0.989, 25.606], [0.815, 5.084, 19.639], [2.563, 0.994, 25.613], [4.313, 2.29, 25.237], [6.064, 0.991, 25.604], [2.519, 9.202, 19.948], [7.991, 6.31, 21.58], [4.746, 2.344, 19.444], [2.564, 8.686, 25.65], [2.564, 3.439, 25.657], [6.318, 7.508, 21.491], [0.972, 9.25, 18.306], [9.56, 3.435, 25.655], [0.816, 9.013, 23.834], [4.306, 1.041, 23.65], [2.637, 2.379, 21.598], [2.562, 6.244, 25.597], [6.284, 3.217, 15.128], [7.812, 1.037, 23.648], [6.601, 0.935, 17.64], [6.955, 5.701, 16.08], [6.069, 4.993, 21.997], [3.78, 8.804, 18.0], [4.292, 1.343, 21.362], [9.568, 0.407, 21.935], [4.302, 6.289, 23.633], [0.669, 6.241, 21.481], [0.816, 7.536, 25.218], [6.066, 8.682, 25.645], [2.564, -0.368, 24.131], [7.814, 9.009, 23.827], [8.82, 9.652, 17.846], [1.349, 2.74, 17.964], [4.312, 9.014, 23.834], [2.096, 8.051, 14.52], [0.814, 2.29, 25.238], [4.533, 1.468, 17.589], [9.565, 6.239, 25.586], [1.0, 1.269, 21.57], [9.564, 4.87, 24.118], [2.563, 4.876, 24.122], [6.017, 3.859, 20.084], [6.021, -0.2, 21.955], [6.067, 3.436, 25.656], [7.588, 10.106, 20.009], [4.371, -0.075, 19.828], [6.062, 6.242, 25.584], [0.815, 1.041, 23.651], [7.814, 2.288, 25.234], [2.506, -0.226, 21.833], [1.492, 7.758, 20.566], [9.562, 8.68, 25.643], [7.59, 5.339, 19.842], [4.373, 6.202, 21.494], [9.565, -0.374, 24.127], [3.762, 7.711, 15.536], [7.812, 6.283, 23.63], [7.863, 5.6, 17.902], [0.969, 0.646, 17.753], [2.679, 0.73, 17.226], [7.854, 2.074, 19.782], [5.456, 4.471, 16.197], [9.522, 6.951, 18.157], [8.084, 0.651, 18.562], [6.124, 8.373, 15.783], [9.556, 4.979, 22.032], [1.558, 9.861, 14.146], [4.041, 7.985, 20.605], [6.326, 7.878, 18.491], [10.378, 2.706, 20.489], [10.639, 3.599, 18.97], [6.62, 6.691, 10.965], [9.724, 1.544, 18.135], [9.499, 7.452, 21.342], [2.554, 5.447, 22.007], [9.076, 8.105, 15.772], [7.18, 7.892, 13.162], [9.734, 9.54, 13.042], [8.137, 9.462, 14.417], [5.276, 7.095, 14.047], [4.484, 5.222, 14.913], [4.24, 3.3, 16.905], [4.92, 1.08, 15.613], [10.172, 8.264, 17.155], [9.306, 4.223, 17.892], [4.981, 7.808, 17.127], [10.705, 10.38, 16.348]]}, "run_times": ["melt and quench of 2 cells with the learned potential PET-MAD, 64 runs (173 atoms): 2,105 to 6,368 s each on 4 vCPUs (AMD EPYC, Intel Xeon).", "r²SCAN relaxation, 128 runs (173 atoms): 142 to 796 s each on 16 vCPUs (AMD EPYC, Intel Xeon).", "HSE06 single point, 4 runs (173 atoms): 520 to 941 s each on 16 vCPUs (AMD EPYC, Intel Xeon)."]}